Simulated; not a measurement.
{"material": "amorphous In₁₆P₁₂Te₇₂", "nominal_atomic_percent": {"In": 16.0, "P": 12.0, "Te": 72.0}, "how_its_cells_were_made": "A learned potential (a NEP) cooled 6 melts of about 100 atoms (starting temperature 1200 K) at 0.7 K/ps, under 0.3 GPa, and another, PET-MAD, annealed them. VASP, in r²SCAN+rVV10 without spin, then relaxed each glass's atoms and volume at 0 K. The melts were cooled under a load, which was chosen to bring six trial glasses near their measured densities. So fast a quench leaves more disorder than a real glass has, and the composition may really crystallise or unmix.", "cell": "Number 1 of 6. One cell's values scatter about the glass's.", "atoms_in_the_cell": {"In": 16, "P": 12, "Te": 72}, "structure": {"method": "A learned potential's quench, last relaxed in r²SCAN+rVV10 by our DFT code.", "cubic_cell_side_angstrom": 15.081, "positions_angstrom": {"In": [[13.03, 0.5, 10.47], [6.47, 7.22, 9.03], [10.51, 5.23, 2.52], [8.75, 14.05, 6.18], [0.68, 9.7, 1.12], [12.95, 13.97, 1.68], [12.13, 10.35, 13.49], [7.91, 10.34, 5.91], [10.9, 1.68, 0.72], [9.68, 3.54, 9.9], [5.98, 0.17, 14.19], [4.81, 2.62, 2.85], [15.01, 7.87, 11.05], [12.81, 2.11, 4.07], [14.52, 12.59, 7.88], [0.89, 6.17, 0.03]], "P": [[2.49, 0.89, 12.92], [14.37, 5.69, 6.88], [5.61, 13.9, 4.59], [0.08, 4.41, 5.21], [13.61, 5.98, 4.82], [5.33, 14.95, 6.58], [14.67, 9.07, 7.69], [1.67, 5.73, 4.21], [7.26, 9.59, 9.91], [2.61, 2.36, 14.62], [0.16, 7.42, 4.07], [0.79, 7.36, 6.91]], "Te": [[5.23, 11.33, 6.29], [5.08, 7.59, 6.61], [7.33, 13.96, 1.21], [1.72, 4.36, 2.1], [5.95, 11.66, 0.28], [0.24, 0.29, 1.78], [2.85, 8.25, 14.98], [8.87, 8.7, 0.66], [13.41, 1.95, 12.89], [12.05, 11.94, 6.74], [13.92, 6.34, 13.18], [14.62, 0.08, 4.59], [1.79, 6.71, 9.14], [1.38, 10.74, 7.16], [0.29, 11.26, 3.4], [2.52, 4.42, 13.12], [8.47, 5.37, 0.58], [5.08, 2.74, 15.07], [0.28, 15.07, 13.66], [4.94, 4.85, 6.1], [6.99, 0.8, 3.46], [4.9, 6.6, 11.2], [6.81, 4.74, 12.26], [7.21, 1.56, 6.28], [10.92, 4.02, 12.37], [3.31, 14.46, 3.78], [1.12, 3.26, 10.94], [11.34, 14.9, 7.03], [7.04, 2.59, 10.57], [3.94, 9.9, 3.94], [12.76, 11.36, 2.56], [9.09, 12.14, 4.18], [10.28, 12.1, 14.9], [12.86, 9.26, 5.89], [3.23, 3.04, 9.17], [14.06, 12.88, 10.72], [11.77, 3.56, 6.18], [6.95, 8.45, 13.65], [7.85, 14.87, 12.12], [3.51, 9.09, 9.89], [10.69, 7.45, 7.28], [8.71, 7.66, 5.12], [6.27, 4.93, 3.66], [1.14, 14.97, 7.58], [5.53, 11.06, 10.91], [3.14, 1.97, 4.95], [8.19, 12.18, 12.9], [10.82, 0.22, 3.09], [2.37, 13.97, 9.87], [6.72, 13.31, 8.03], [12.75, 3.7, 1.62], [12.53, 4.69, 10.01], [8.59, 5.54, 8.19], [14.04, 7.52, 1.88], [6.06, 8.7, 2.53], [14.75, 11.2, 14.05], [3.64, 11.85, 1.83], [1.5, 10.05, 11.86], [9.41, 3.95, 4.78], [8.75, 2.8, 14.5], [3.56, 13.87, 13.86], [8.85, 8.63, 11.64], [12.34, 7.48, 9.93], [4.33, 6.61, 1.89], [10.76, 8.01, 3.22], [11.7, 14.49, 14.06], [8.98, 10.77, 8.55], [11.89, 11.09, 10.73], [10.34, 0.57, 9.53], [4.51, 0.78, 10.05], [14.47, 1.93, 8.47], [11.3, 7.79, 14.29]]}}, "density": {"method": "The volume that VASP's r²SCAN+rVV10 gave after the learned potential's quench.", "known_error": "It was about 4% under the measured density in 32 chalcogenide glasses and films.", "g_per_cm3": 5.52}, "thermal_conductivity": {"method": "Calculated by the harmonic theory of Allen and Feldman, in r²SCAN+rVV10 without spin, by our plane-wave PAW DFT code. That relaxed the cell's atoms again at its volume, to 0.003 eV/Å, and found its force constants by perturbation theory, at 300 eV and Γ. They were interpolated to 4×4×4 wavevectors, with the long-ranged forces of the Born charges. A mode's diffusivity sums its couplings to the others by the heat flux, and we gave that sum's delta function a Gaussian's standard deviation of 0.3 meV, which is four spacings of the lower half of the modes. The modes have Bose–Einstein statistics, and the structure is frozen at every temperature. Anharmonicity, the long free paths of sound waves, any electrons' heat and a film's interfaces are left out.", "known_error": "It usually reads low, and it failed its check on changes. For about 35 chalcogenide glasses and films at room temperature, it gave a median of about 0.75 of the measured value, and 0.6 to 1.15 for eight in ten. Most bulk selenides read about 0.7, as did Ge₂Sb₂Te₅, the best-measured film, while one laboratory's films and two Te-rich glasses mostly read high. It followed the changes among bulk Ge–Ga–Se glasses, but among like tellurides it did worse than assuming none. Other temperatures are unchecked, and many such glasses soften or crystallise below 600 K.", "at_300_k_w_per_m_k": 0.132, "along_x_y_and_z_at_300_k_w_per_m_k": [0.128, 0.137, 0.132], "by_temperature_w_per_m_k": {"100 K": 0.124, "150 K": 0.129, "200 K": 0.131, "250 K": 0.132, "300 K": 0.132, "400 K": 0.132, "500 K": 0.133, "600 K": 0.133}}, "dielectric_response": {"method": "Perturbation theory in r²SCAN+rVV10 by our DFT code, on one shifted k-point, with the ions' part from the harmonic modes at Γ. One soft mode can dominate that part in a cell.", "known_error": "These weren't checked against measurements, and defect levels in a quenched cell's gap can inflate them. In 99 chalcogenide cells the electronic constant was a median 6% above that of a method in VASP, and the static one 9%. In this cell, the program warned that the k-points may be too few for this response.", "electronic_dielectric_constant": 16.9, "static_dielectric_constant": 36.2, "mean_born_charges_e": {"In": 2.91, "P": 0.3, "Te": -0.7}}, "run_times": ["r²SCAN+rVV10 relaxation, perturbation theory with a field and Allen–Feldman sums in our DFT code (100 atoms): 2,420 s on 16 vCPUs (AMD EPYC)."]}